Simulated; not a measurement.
{"formula": "Hf2Ni2GaSb", "space_group": "I-42d", "property": "relaxed structure and formation energy", "method": {"name": "r²SCAN", "program": "dft", "known_error": "On alloys and other crystals with few anions or none in our tests, it missed measured formation enthalpies by 0.05 eV per atom and volumes by 1.5% on average. Its competing phases and elements may have used one too. Put on one zero, their energies agreed within 0.13 meV per atom in nine of ten, but about one magnetic run in fifty ended in another state."}, "notes": ["A learned potential took the relaxation's first steps, and DFT finished it. No distortion of lower symmetry was looked for, except any that an order of spins or orbitals brings, so the crystal may be unstable against one.", "The values with spin–orbit coupling rest on a further run, with no atom moved. All the others leave it out.", "The hull is built from a list of measured and predicted phases of these elements, in the same method. Most of those were relaxed by a learned potential and then loosely by DFT, which in a few left the potential's cell as it was.", "In our tests the cohesive energies of 22 transition metals missed by 0.4 eV per atom on average, and a compound carries its elements' errors in proportion.", "Our list of phases has no other structure of this formula, so none was compared.", "In an intermetallic compound, boride, carbide or silicide of a transition metal, the gap in r²SCAN can be too wide as well as too narrow."], "caution": "Some of these results are doubtful; see the notes after them.", "values": {"formation_energy_eV_per_atom": -0.725, "energy_above_hull_meV_per_atom": 0, "cohesive_energy_eV_per_atom": 5.29, "band_gap_eV": 0.58, "gap_is_direct": true, "least_direct_gap_eV": 0.58, "density_g_per_cm3": 10.43, "volume_Å3_per_atom": 17.66, "magnetic_order": "none", "formation_energy_with_spin_orbit_eV_per_atom": -0.723, "band_gap_with_spin_orbit_eV": 0.51, "least_direct_gap_with_spin_orbit_eV": 0.51, "dimensions_of_bonding": 3, "is_polar": false, "nearest_neighbours_Å": {"Hf–Ni": 2.53, "Ni–Ga": 2.58, "Ni–Sb": 2.58}, "neighbours": {"Hf": "4 Ni (2 at 2.53 and 2 at 2.63 Å), 3 Ga (1 at 2.88 and 2 at 2.99 Å) and 3 Sb (2 at 2.99 and 1 at 3.07 Å)", "Ni": "4 Hf (2 at 2.53 and 2 at 2.63 Å), 2 Sb at 2.58 Å and 2 Ga at 2.58 Å", "Ga": "4 Ni at 2.58 Å and 6 Hf (2 at 2.88 and 4 at 2.99 Å)", "Sb": "4 Ni at 2.58 Å and 6 Hf (4 at 2.99 and 2 at 3.07 Å)"}, "lowest_mixture_of_other_formulas": [{"formula": "HfNiGa", "space_group": "P-62m", "share_of_atoms": 0.5, "formation_energy_eV_per_atom": -0.672, "structure_is_from": "the Materials Project"}, {"formula": "Hf3Ni4Sb4", "space_group": "I-42m", "share_of_atoms": 0.417, "formation_energy_eV_per_atom": -0.67, "structure_is_from": "OQMD"}, {"formula": "Hf6NiSb2", "space_group": "P-62m", "share_of_atoms": 0.068, "formation_energy_eV_per_atom": -0.55, "structure_is_from": "the Materials Project"}, {"formula": "HfNi", "space_group": "Cmcm", "share_of_atoms": 0.015, "formation_energy_eV_per_atom": -0.5, "structure_is_from": "the Materials Project"}], "energy_above_that_mixture_meV_per_atom": -65}, "structure": {"cell": {"a": 5.967, "c": 11.905}, "sites": [["Hf", "8c", 0, 0, 0.2423], ["Ni", "8d", 0.2506, 0.25, 0.125], ["Ga", "4a", 0, 0, 0], ["Sb", "4b", 0, 0, 0.5]], "relaxed_in": "r²SCAN", "before_relaxation": {"source": "a calculated one from the Open Quantum Materials Database", "space_group": "I-42d", "cell": {"a": 5.998, "c": 11.97}, "sites": [["Hf", "8c", 0, 0, 0.2424], ["Ni", "8d", 0.2511, 0.25, 0.125], ["Ga", "4a", 0, 0, 0], ["Sb", "4b", 0, 0, 0.5]]}}, "notes_on_the_results": {"notes": ["With a gap as narrow as this crystal's, r²SCAN can put the wrong valley lowest, as it does in Ge.", "The formation energy is relative to hcp Hf, ferromagnetic fcc Ni, α-Ga and rhombohedral Sb.", "The relaxed crystal is itself among the listed phases, one from OQMD.", "No moments survive from a start with parallel spins.", "The band gap is direct, at Γ."]}, "run_times": {"relaxation_and_ground_state": ["The learned potential PET-OMat, first guess at the structure, which DFT may not use (12 atoms): 10 s on 4 vCPUs (AMD EPYC).", "r²SCAN single point, 4 runs (12 atoms): from 17 s (75 k-points) to 34 s (256 k-points) on 4 vCPUs (AMD EPYC), summing to 1.8 min.", "r²SCAN relaxation (12 atoms, 5×5×5 k-mesh, 4 steps): 34 s on 4 vCPUs (AMD EPYC).", "r²SCAN single point with band energies, 2 runs (12 atoms, 147 k-points): 23 s (bands at 4 k-points) and 49 s (bands at 70 k-points) on 4 vCPUs (AMD EPYC).", "r²SCAN+SOC single point with band energies (12 atoms, 75 k-points, bands at 9 k-points): 27 s on 16 vCPUs (AMD EPYC).", "Together these used 22 vCPU-minutes."]}}